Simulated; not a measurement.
{"formula": "KSr2UO5", "space_group": "Immm", "property": "orbital make-up of the electronic states", "method": {"name": "r²SCAN+U (U = 1 eV on uranium), with Löwdin's projections of the states", "program": "dft", "known_error": "We haven't tested it with a U on an f shell, and without a U another choice of orbitals often changes a share by 10 to 60% of itself, and typically moves a centre by 0.1 eV, or by 0.3 for an early metal's d and 0.7 for a metal's p."}, "notes": ["The DFT code projects the states on free atoms' orbitals, made orthogonal by Löwdin's method, and our own script averages over energy, so counts and shares are approximate.", "A shell's centre is the mean energy of the middle 80% of its filled states, over all its element's atoms, and its marks are the means around their 10% and 90% points. Its count includes its share of the bonds, so a formally empty shell has one too.", "What a shell has below the lowest energy that is counted, as in the 2s bands of N, O and F, is left out, so its count can be short.", "Energies are from the valence-band top, and states are counted down to −12 eV, or −17 for K 3p. A shell may have gaps between its marks, so its centre is a mean and needn't be a level. Weight in a distant band can pull a mark far out, and the centre too.", "The U lowers the filled states of the shell that it acts on and raises the empty ones, so these figures depend on its size.", "In reality the 5f states of U are much changed by spin–orbit coupling and by correlation, which are left out, so their figures are only a rough guide.", "The shares of the highest filled and the lowest empty state are means over any states that are degenerate with them. Those within 0.3 eV can differ, since a flatter band nearby can outweigh that state.", "The rest of the states lies in shells that aren't named, such as most elements' outer s, or in no orbital, as between the atoms. Most metals' empty p shells aren't projected on, so their neighbours' counts and shares take in part of that weight.", "The empty d shell of Sr is projected on for the shares, and not for the counts.", "The d shells of Sr and U are wide enough to take in part of the neighbours' states, so their weight in the filled states can be too high.", "The remaining notes are on the crystal's structure and ground state.", "The ground state's moments on uranium are the spins alone, without the orbital moments that spin–orbit coupling brings. The real moments on uranium, and their order, may be quite different, or they may vanish.", "In our tests on UO₂, CeO₂ and CeF₃, the gap in r²SCAN+U was about 1 to 3 eV too narrow (against the measured gaps in Chen and Kaltsoyannis, J. Phys. Chem. C 126, 11426, 2022; Lukens et al., Chemical Science, 2023; and Itoh et al., Journal of Luminescence, 2009).", "With spin–orbit coupling a gap in r²SCAN+U is usually too narrow, so it needn't be nearer the real one than the gap without.", "r²SCAN+U can choose the wrong magnetic order, or give one to a crystal that really has none."], "caution": "The crystal's structure or ground state is in some doubt; see the notes after the results.", "values": {"filled_shells": {"K 3p": {"electrons_per_atom": 6.0, "centre_eV": -14.2, "lower_mark_eV": -14.3, "upper_mark_eV": -14.1}, "U 6d": {"electrons_per_atom": 1.7, "centre_eV": -3.94, "lower_mark_eV": -4.7, "upper_mark_eV": -2.9}, "U 5f": {"electrons_per_atom": 2.6, "centre_eV": -1.59, "lower_mark_eV": -3.4, "upper_mark_eV": 0.0}, "O 2p": {"electrons_per_atom": 4.9, "centre_eV": -2.79, "lower_mark_eV": -4.2, "upper_mark_eV": -1.6}}, "shares_within_0.3_eV_of_the_valence_band_top_percent": {"U 5f": 99, "O 2p": 1}, "shares_within_0.3_eV_of_the_conduction_band_bottom_percent": {"U 5f": 80, "Sr 4d": 8, "O 2p": 5, "U 6d": 1, "the rest": 6}, "shares_of_the_highest_filled_state_percent": {"U 5f": 99, "O 2p": 1}, "shares_of_the_lowest_empty_state_percent": {"U 5f": 71, "Sr 4d": 20, "O 2p": 3, "the rest": 6}}, "structure": {"cell": {"a": 4.328, "b": 6.288, "c": 11.848}, "sites": [["K", "2a", 0, 0, 0], ["Sr", "4j", 0.5, 0, 0.2774], ["U", "2c", 0.5, 0.5, 0], ["O", "2d", 0.5, 0, 0.5], ["O", "8l", 0, 0.2239, 0.3638]], "relaxed_in": "r²SCAN+U (U = 1 eV on uranium)", "starting_structure": "a calculated one from the Alexandria database"}, "ground_state": {"method": "r²SCAN+U", "program": "dft", "energy_above_hull_meV_per_atom": 50, "magnetic_order": "antiferromagnetic"}, "notes_on_the_results": {"notes": ["The highest energy at which K 3p holds most of the states is −14.09 eV, and the next band begins 8.60 eV above that.", "The remaining notes are on the crystal's structure and ground state.", "The electrons with a U may settle in several states, and this is the lowest that a search found in this cell."]}, "run_times": {"this_property": ["r²SCAN+U single point with density of states, 2 runs (18 atoms, 75 k-points, 700-point k-mesh for the density of states, spin-polarised): 93 s to 1.9 min each on 16 vCPUs (Intel Xeon).", "Of these, the runs added for the analysis of the shells (methods run: r²SCAN+U) used 25 vCPU-minutes.", "Of these, the runs added for the analysis of the band edges (methods run: r²SCAN+U) used 31 vCPU-minutes.", "A calculation may also rest on runs that weren't added for it."]}}